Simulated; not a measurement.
{"formula": "RbAuZrTe3", "space_group": "P2_1/m", "property": "orbital make-up of the electronic states", "method": {"name": "r²SCAN+rVV10, with Löwdin's projections of the states", "program": "our DFT code", "known_error": "In our tests on 61 crystals, our DFT code and VASP agreed within 0.05 eV on a centre and 1 point on a share nine times in ten, but another choice of orbitals often changes a share by 10 to 60% of itself, and typically moves a centre by 0.1 eV, or by 0.3 for an early metal's d and 0.7 for a metal's p."}, "notes": ["Our DFT code projects the states on free atoms' orbitals, made orthogonal by Löwdin's method, and our own script averages over energy, so counts and shares are approximate.", "A shell's centre is the mean energy of the middle 80% of its filled states, over all its element's atoms, and its marks are the means around their 10% and 90% points. Its count includes its share of the bonds, so a formally empty shell has one too.", "Energies are from the valence-band top, and states are counted down to −12 eV, or −17 for Rb 4p, Zr 4d, Te 5s and Te 5p. A shell may have gaps between its marks, so its centre is a mean and needn't be a level. Weight in a distant band can pull a mark far out, and the centre too.", "The shares of the highest filled and the lowest empty state are means over any states that are degenerate with them. Those within 0.3 eV can differ, since a flatter band nearby can outweigh that state.", "The rest of the states lies in shells that aren't named, such as most elements' outer s, or in no orbital, as between the atoms. Most metals' empty p shells aren't projected on, so their neighbours' counts and shares take in part of that weight.", "These states are calculated without spin–orbit coupling, which would split Au 5d, Rb 4p and Te 5p, and could mix or swap the make-up of the band edges.", "The remaining notes are on the crystal's structure and ground state.", "The ground state's two gaps alone don't show whether spin–orbit coupling has inverted the bands.", "Without spin–orbit coupling, a narrow gap in r²SCAN+rVV10 of a compound of Sb, Te, Hg or Tl can be too wide as well as too narrow."], "structure": {"cell": {"a": 8.987, "b": 4.203, "c": 10.866, "beta": 112.52}, "sites": [["Rb", "2e", 0.239, 0.25, 0.2134], ["Au", "2e", 0.4159, 0.25, 0.8898], ["Zr", "2e", 0.7974, 0.25, 0.3281], ["Te", "2e", 0.4114, 0.25, 0.6384], ["Te", "2e", 0.7609, 0.25, 0.0576], ["Te", "2e", 0.9544, 0.25, 0.6262]], "relaxed_in": "r²SCAN+rVV10", "starting_structure": "a calculated one from the Alexandria database"}, "values": {"filled_shells": {"Rb 4p": {"electrons_per_atom": 6.0, "centre_eV": -11.92, "lower_mark_eV": -12.3, "upper_mark_eV": -11.4}, "Au 5d": {"electrons_per_atom": 9.7, "centre_eV": -4.67, "lower_mark_eV": -5.7, "upper_mark_eV": -2.5}, "Zr 4d": {"electrons_per_atom": 2.8, "centre_eV": -3.01, "lower_mark_eV": null, "upper_mark_eV": -1.3}, "Te 5s": {"electrons_per_atom": 1.8, "centre_eV": -11.44, "lower_mark_eV": -12.3, "upper_mark_eV": -8.6}, "Te 5p": {"electrons_per_atom": 4.6, "centre_eV": -2.85, "lower_mark_eV": -5.2, "upper_mark_eV": -1.2}}, "shares_within_0.3_eV_of_the_valence_band_top_percent": {"Te 5p": 67, "Zr 4d": 16, "Au 5d": 15, "the rest": 2}, "shares_within_0.3_eV_of_the_conduction_band_bottom_percent": {"Zr 4d": 76, "Te 5p": 12, "Au 5d": 1, "Te 5s": 1, "the rest": 10}, "shares_of_the_highest_filled_state_percent": {"Te 5p": 68, "Zr 4d": 17, "Au 5d": 14, "the rest": 1}, "shares_of_the_lowest_empty_state_percent": {"Zr 4d": 79, "Te 5p": 8, "Te 5s": 1, "Au 5d": 1, "the rest": 11}}, "ground_state": {"method": "r²SCAN+rVV10", "program": "our DFT code", "energy_above_hull_meV_per_atom": 0, "magnetic_order": "none"}, "notes_on_the_results": {"notes": ["Part of Zr 4d lies far down, among the s bands, which pull its lower mark down to −7.7 eV, so that isn't given as a value.", "The highest energy at which Rb 4p holds most of the states is −11.65 eV, with no empty range between that and the next filled states."]}, "run_times": {"this_property": ["Our DFT code, r²SCAN+rVV10 single point with density of states (12 atoms, 84 k-points, 546-point k-mesh for the density of states): 38 s on 16 vCPUs (AMD EPYC)."]}}